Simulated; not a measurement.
{"formula": "HoMo2SbO9", "space_group": "C2/c", "property": "Mössbauer parameters", "of": {"nucleus": "121Sb"}, "method": {"name": "r²SCAN", "program": "our DFT code", "known_error": "In our tests its isomer shifts missed 16 measured ones by 0.5 mm/s on average, and its quadrupole couplings missed 83 measured ones of various elements, three of them Sb's, by 10% in the median."}, "notes": ["The parameters are for atoms at rest. Velocities are for the γ ray of 37.13 keV. The coupling is eQVzz, for the ground level's tabulated quadrupole moment Q of −543 mb (Stone, IAEA, INDC(NDS)-0833, 2021).", "The isomer shift is against InSb, from the density at the nucleus by a straight line that is fitted to the measured shifts of 16 sites. In our tests that line put InSb itself at +0.47 mm/s, and not at zero. How well it ranks similar crystals hasn't been tested. Any hyperfine field from the 4f moments of Ho is left out.", "Spin–orbit coupling is left out, which can move the gradients at and beside Sb. In our tests it moved some heavy elements' by next to nothing, and Bi's in Bi₂Se₃ by over half.", "The remaining notes are on the crystal's structure and ground state.", "Ho is calculated as trivalent, with its 4f electrons held in the core, so their moment and levels are left out. Its PAW file is pslibrary's, regenerated with an added f projector that was set by agreement with VASP.", "The gap in r²SCAN is usually too narrow, but the 4f levels that are left out, above all Pr's and Tb's, can really lie inside a wide gap, and make the real one narrower still.", "The ground state's values with spin–orbit coupling are our DFT code's without it, plus the changes that VASP finds in r²SCAN, since our DFT code can't add it with our PAW files that hold 4f electrons in the core."], "values": {"sites": {"Sb": {"isomer_shift_mm_per_s": -3.78, "quadrupole_coupling_mm_per_s": 17.47, "Vzz_1e21_V_per_m2": -39.8, "asymmetry": 0.06, "Vzz_axis": "at 38° to its shortest bond (to O)"}}}, "structure": {"cell": {"a": 12.874, "b": 14.053, "c": 10.677, "beta": 123.93}, "sites": [["Ho", "4e", 0, 0.1261, 0.25], ["Ho", "4e", 0, 0.6708, 0.25], ["Mo", "8f", 0.1531, 0.1067, 0.0264], ["Mo", "8f", 0.2461, 0.1883, 0.6953], ["Sb", "8f", 0.1352, 0.4816, 0.5341], ["O", "8f", 0.0183, 0.4414, 0.6015], ["O", "8f", 0.081, 0.014, 0.8985], ["O", "8f", 0.0827, 0.2145, 0.9329], ["O", "8f", 0.1167, 0.2627, 0.2714], ["O", "8f", 0.133, 0.0883, 0.1754], ["O", "8f", 0.14, 0.1655, 0.5031], ["O", "8f", 0.1783, 0.2697, 0.7543], ["O", "8f", 0.187, 0.4085, 0.9224], ["O", "8f", 0.2144, 0.4235, 0.2021]], "relaxed_in": "r²SCAN", "starting_structure": "a calculated one from the Materials Project"}, "ground_state": {"method": "r²SCAN", "program": "our DFT code", "energy_above_hull_meV_per_atom": 0, "magnetic_order_without_4f_moments": "none"}, "notes_on_the_results": {"notes": ["By Löwdin's projections, Sb's valence shell holds 1.68 s and 1.83 p electrons, of which the p orbital along the axis of Vzz holds 0.84 electrons, and the two across it 0.49 each on average. These counts move charge from anions to cations, so they compare only between sites with like neighbours, and to about 0.03 electron. In our tests such counts followed large changes of a gradient, but not always those of about 10%. In a few test crystals an s electron was worth about −19 mm/s of shift, and a p electron +1."]}, "run_times": {"this_property": ["Our DFT code, r²SCAN single point with electric field gradients (52 atoms, 60 k-points): 44 s on 16 vCPUs (AMD EPYC).", "Our DFT code, r²SCAN single point (52 atoms, 60 k-points): 59 s on 16 vCPUs (AMD EPYC).", "Together these used 27 vCPU-minutes."]}}